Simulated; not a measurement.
{"formula": "ZnRuTaO6", "space_group": "P4_2nm", "property": "refractive index and optical absorption", "method": {"name": "r²SCAN by independent particles, moved to HSE06's gap, without excitons, local fields, phonons or spin–orbit coupling", "program": "dft", "known_error": "We have no test on magnets, and in our tests on 54 other crystals with direct gaps over 1.2 eV, it missed the refractive index measured below the gap by 3% on average."}, "notes": ["Spin–orbit coupling, which is left out, may change the gap and this spectrum.", "The onsets share the error of HSE06's gap. In our one test on a magnet of a 4d or 5d metal HSE06's gap was about 2 eV wider than the measured one, and in 44 magnetic insulators of 3d metals it missed by 0.7 eV on average.", "The remaining notes are on the crystal's structure and ground state.", "The magnetic orders were compared without spin–orbit coupling, which is strong on Ru, and can change which is lowest.", "r²SCAN can choose the wrong magnetic order, or give one to a crystal that really has none."], "caution": "Some of these results are doubtful; see the notes after them.", "structure": {"cell": {"a": 4.683, "c": 9.098}, "sites": [["Zn", "2a", 0, 0, 0], ["Ru", "2a", 0, 0, 0.3326], ["Ta", "2a", 0, 0, 0.6694], ["O", "4c", 0.189, 0.189, 0.4976], ["O", "4c", 0.2, 0.2, 0.1774], ["O", "4c", 0.2069, 0.2069, 0.8237]], "relaxed_in": "r²SCAN", "starting_structure": "a calculated one from the Alexandria database"}, "values": {"refractive_index_at_long_wavelengths": 2.59, "electronic_permittivity": 6.69, "refractive_index_at_589_nm": 2.92, "refractive_index_at_589_nm_by_polarisation": {"across c": 2.94, "along c": 2.87}, "birefringence_at_long_wavelengths": 0.042, "birefringence_at_589_nm": 0.066, "abbe_number": null, "onset_of_direct_absorption_at_1_per_μm_eV": 2.24, "onset_above_band_gap_eV": 0.12, "onset_of_direct_absorption_at_10_per_μm_eV": 2.69, "direct_absorption_at_589_nm_per_μm": 0, "efficiency_of_an_ideal_solar_cell_0.5_μm_thick_by_direct_absorption_percent": 16.5}, "ground_state": {"method": "r²SCAN", "program": "dft", "energy_above_hull_meV_per_atom": 33, "magnetic_order": "antiferromagnetic"}, "notes_on_the_results": {"notes": ["Every transition is moved up by 1.26 eV, which makes the least direct gap 2.21 eV, as in HSE06. The band gap in HSE06 is 2.11 eV, and without phonons nothing is absorbed between the two.", "The transition across r²SCAN's least direct gap is weak: its Kane energy 2|p|²/m is 0.02 eV, as a mean over polarisations (0.03 across c and 0.00 along c). The first transition at that point whose mean Kane energy is 1 eV or more lies 3.05 eV higher.", "Some polarisation reaches 1 per μm at 2.22 eV, and at 2.62 eV all of them do, a spread of 0.39 eV. By axis, it is first reached at 2.22 eV across c and 2.62 eV along c.", "Up to 9 eV, the mean ε₂, smoothed by 0.1 eV, has peaks of 6.2 at 3.0 eV, 6.7 at 3.6 eV, 7.8 at 4.1 eV and 7.1 at 7.4 eV.", "The mean index rises by 0.3508 from 656 to 486 nm, for an Abbe number of 5.5, which doesn't count, since the crystal absorbs at or near those wavelengths.", "Sunlight (AM1.5G) offers 12.2 mA/cm² above the band gap of 2.11 eV, of which a film 500 nm thick on a mirror, with no reflection at its front, absorbs 9.9 by direct transitions. With only the radiative loss of a perfect absorber with that gap, a film's efficiency would be 16.5%. That is as uncertain as the absorption near the edge.", "The shift exceeds the gap that it corrects, so the strength of the absorption near the edge is uncertain. Where that absorption is strong, the index is uncertain too, even at long wavelengths. In a magnet one shift for all transitions is crude, and those within an ion's own shell, which colour many such crystals, are missing.", "The remaining notes are on the crystal's structure and ground state.", "Without a U, the gap in r²SCAN of a compound with moments on an open d shell can be several times too narrow."]}, "run_times": {"this_property": ["HSE06 single point with band energies (36 atoms, 32 k-points, bands at 4 k-points, spin-polarised): 94 s on 32 vCPUs (AMD EPYC).", "r²SCAN single point with independent-particle optics (36 atoms, 100 k-points, 50-point k-mesh for the optics, 287 bands, k·p interpolation between the k-points, spin-polarised): 1.8 min on 16 vCPUs (AMD EPYC).", "r²SCAN single point with independent-particle optics (36 atoms, 100 k-points, 1 k-point for the optics, 85 empty bands, spin-polarised): 49 s on 16 vCPUs (AMD EPYC).", "Together these used 92 vCPU-minutes."]}}